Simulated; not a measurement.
{"formula": "TaSeBr", "space_group": "C2/m", "property": "optical response and colour of a metal", "method": {"name": "r²SCAN+rVV10", "program": "dft", "known_error": "In our tests on 21 metals, its reflectance near 633 nm missed the measured one by 4 percentage points in the median, but by 19 to 28 in copper, TiN and AuAl₂, and in an earlier test by 38 in VN."}, "notes": ["The spectrum is that of independent particles, without local fields or spin–orbit coupling. The free electrons' damping isn't calculated, but taken as 0.1 eV. The transitions between bands are smeared by 0.1 eV, and their lifetimes, which would smooth peaks and dips, are left out.", "A reflectance is a flat surface's at normal incidence, and the colour is that of its mirror reflection in daylight. They and ε are means over polarisations. The film is free-standing and has that mean ε, and the sunlight is AM1.5G. The sphere is far smaller than the wavelength, and a value for a range is a mean over photon energy.", "Local fields would change ε most for light polarised perpendicular to its layers.", "The lowest plasmon is taken as the first energy at which ε₁ rises through zero with an ε₂ under 2, or under 5 if that zero is sharp. The strongest peak of energy loss can lie far higher."], "values": {"unscreened_plasma_energy_of_free_electrons_eV": 1.69, "least_unscreened_plasma_energy_over_polarisations_eV": 0.95, "polarisation_of_plasmon_and_onset": "in the direction in which the crystal conducts best", "lowest_plasmon_eV": 1.56, "interband_onset_eV": null, "width_of_clear_window_above_plasmon_eV": 0.0, "reflectance_percent": {"450 nm": 23, "550 nm": 24, "633 nm": 25, "650 nm": 25}, "permittivity_at_633_nm": {"ε1": 7.9, "ε2": 3.5}, "interband_ε2": {"0.5 eV": 18, "0.75 eV": 17, "1 eV": 4.8, "1.25 eV": 2.0, "1.5 eV": 0.9, "2 eV": 3.7, "3 eV": 2.6, "5 eV": 6.3}, "colour_CIELAB": {"L*": 56, "a*": 3, "b*": 1, "C*": 3}, "sunlight_absorbed_by_an_opaque_piece_percent": 71, "daylight_through_a_10_nm_film_percent": 66, "width_of_hyperbolic_range_eV": 0.58, "absorption_of_a_small_sphere_in_water_um2_per_um3": {"400 to 700 nm": 6.0, "700 to 1350 nm": 7.0}, "mean_interband_ε2_from_800_to_2500_nm": 7.8}, "structure": {"cell": {"a": 14.409, "b": 3.397, "c": 6.243, "beta": 112.96}, "sites": [["Ta", "4i", 0.2452, 0, 0.3128], ["Se", "4i", 0.3928, 0, 0.7112], ["Br", "4i", 0.1418, 0, 0.8219]], "relaxed_in": "r²SCAN+rVV10", "starting_structure": "a guess, made by putting other elements into another crystal's structure, and relaxing or resizing it with learned potentials"}, "ground_state": {"method": "r²SCAN+rVV10", "program": "dft", "energy_above_hull_meV_per_atom": 18, "magnetic_order": "none"}, "notes_on_the_results": {"notes": ["The free electrons' plasma energy is 1.69 eV (2.4 along b, 1.3 at 22° from a and 1.0 at 45° from c). The plasmon is given for light polarised in the direction in which the crystal conducts best. That polarisation's ε₁ first rises through zero at 0.55 eV, but with an ε₂ of 48 that is too damped to count as a plasmon. The lowest zero that is sharp, or has little loss, is the plasmon at 1.56 eV.", "Up to 8 eV, the mean ε₂ of the transitions between bands has local peaks of 3.9 at 2.1 eV, 8.1 at 4.1 eV and 9.8 at 5.9 eV. For light polarised in the direction in which the crystal conducts best, the ε₂ of the transitions between bands is already over 1 at 0.3 eV, the lowest energy that is looked at, so no onset is given. It is over 1 at the plasmon, so no clear window, in which it would stay under 1, opens there.", "At 633 nm, by axis, ε is 5.2 + 3.4i along b, 8.6 + 1.7i nearly perpendicular to the bc plane and 10 + 5.5i at 7° from c. Depending on the polarisation, the reflectance runs from 20 to 31%, a contrast of 11 points.", "Between 0.5 and 5 eV, a small sphere of it in water absorbs with its most prominent peak at 1.43 eV, where its cross-section for each volume is 20 μm² per μm³ and ε is −3.1 + 2.5i for the polarisation that absorbs most. By 5 eV that cross-section has risen further, to 27. The sphere's plasmon needs ε₁ near −3.5 and a small ε₂.", "From 0.88 eV to 1.46 eV the crystal is hyperbolic: ε₁ is negative for one polarisation and positive for another, and in both larger in size than ε₂. The loss matters least at 1.08 eV, where ε is −14 + 9.0i along b and 5.2 + 0.85i at 5° from a. Its lower end is set by the negative ε₁, and just beyond it ε is −26 + 26i along b. Its upper end is set by the negative ε₁, and just beyond it ε is −2.1 + 2.2i along b."]}, "run_times": {"this_property": ["r²SCAN+rVV10 single point with independent-particle optics (6 atoms, 450 k-points, 87 bands, k·p interpolation between the k-points): 2.1 min on 4 vCPUs (Intel Xeon)."]}}